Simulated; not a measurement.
{"formula": "Cs3Ir2H9", "space_group": "P6_3/mmc", "property": "Bader charges", "method": {"name": "r²SCAN, with Bader's analysis of the density", "program": "our DFT code", "known_error": "In our tests on over 100 crystals, our DFT code's and VASP's mean charges of an element differed by 0.01 e in the median, and by about 0.3 e at most, in perchlorates, where our DFT code's match a calculation with all the electrons."}, "notes": ["Sites are numbered by element in the order of the structure's list, and are given only where an element's atoms differ by 0.05 e or more.", "A Bader charge is not an oxidation state: in a salt it's usually smaller, and in an alloy it also counts how the atoms share the space.", "Our own script averages the atoms' charges, and gives any maximum of the density on a bond between two like atoms of a non-metal or metalloid to those atoms.", "The values leave out spin–orbit coupling.", "The remaining notes are on the crystal's structure and ground state.", "The gap in r²SCAN is typically 20 to 30% too narrow, by our tests."], "structure": {"cell": {"a": 6.289, "c": 15.42}, "sites": [["Cs", "2b", 0, 0, 0.25], ["Cs", "4f", "1/3", "2/3", 0.0879], ["Ir", "4f", "1/3", "2/3", 0.6681], ["H", "6h", 0.5419, 0.0838, 0.25], ["H", "12k", 0.2215, 0.443, 0.5998]], "relaxed_in": "r²SCAN", "starting_structure": "a calculated one from the Alexandria database"}, "values": {"mean_charges_e": {"Cs": 0.82, "Ir": 0.15, "H": -0.31}, "charges_of_unlike_sites_e": {"H1": -0.35, "H2": -0.29}, "mean_basin_volumes_Å3": {"Cs": 39.3, "Ir": 21.4, "H": 9.7}}, "ground_state": {"method": "r²SCAN", "program": "our DFT code", "energy_above_hull_meV_per_atom": 0, "magnetic_order": "none"}, "notes_on_the_results": {"notes": ["The basins leave out 6% of the cell, where the density is under 0.001 electrons per bohr³."]}, "run_times": {"this_property": ["Our DFT code, r²SCAN single point with Bader charges (28 atoms, 108 k-points): 36 s on 4 vCPUs (Intel Xeon)."]}}